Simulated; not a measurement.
{"formula": "Cs3(HSeO4)(SeO4)", "space_group": "P2_1/m", "property": "electric field gradients and quadrupole couplings", "method": {"name": "r²SCAN", "program": "dft", "known_error": "In our tests on 74 crystals, 83 quadrupole couplings of various elements lay typically 10% from the measured ones, and within 25% four times in five, though small ones can be far off."}, "notes": ["The gradients are for atoms at rest. Vzz is the tensor's principal value of largest size. A coupling is the size of eQVzz/h, for the isotope's tabulated quadrupole moment Q (Stone, IAEA, INDC(NDS)-0833, 2021). A site's number counts its element's sites in the structure's order.", "Our tests had no ²H. Where water or a CH₃, NH₃ or NH₄ group turns, a measured coupling is an average, and can be far smaller.", "The remaining notes are on the crystal's structure and ground state.", "The gap in r²SCAN is typically 20 to 30% too narrow, by our tests."], "caution": "Some of these results are doubtful; see the notes after them.", "structure": {"cell": {"a": 8.466, "b": 6.386, "c": 10.908, "beta": 112.08}, "sites": [["Cs", "2e", 0.0025, 0.25, 0.236], ["Cs", "2e", 0.3883, 0.25, 0.0514], ["Cs", "2e", 0.6036, 0.25, 0.4471], ["H", "2e", 0.998, 0.25, 0.7259], ["Se", "2e", 0.2356, 0.25, 0.6767], ["Se", "2e", 0.7621, 0.25, 0.8209], ["O", "2e", 0.0154, 0.25, 0.6365], ["O", "2e", 0.2568, 0.25, 0.5348], ["O", "2e", 0.725, 0.25, 0.958], ["O", "2e", 0.973, 0.25, 0.857], ["O", "4f", 0.3041, 0.037, 0.7629], ["O", "4f", 0.3158, 0.5382, 0.2672]], "relaxed_in": "r²SCAN", "starting_structure": "a measured one, of the deuterated compound, from the Crystallography Open Database"}, "values": {"sites": {"Cs1": {"Vzz_1e21_V_per_m2": -6.71, "asymmetry": 0.96, "isotope": "133Cs", "quadrupole_coupling_size_MHz": 0.557, "highest_NQR_line_MHz": 0.107}, "Cs2": {"Vzz_1e21_V_per_m2": 4.23, "asymmetry": 0.01, "isotope": "133Cs", "quadrupole_coupling_size_MHz": 0.351, "highest_NQR_line_MHz": 0.075}, "Cs3": {"Vzz_1e21_V_per_m2": 3.81, "asymmetry": 0.65, "isotope": "133Cs", "quadrupole_coupling_size_MHz": 0.316, "highest_NQR_line_MHz": 0.065}, "H": {"Vzz_1e21_V_per_m2": 1.69, "asymmetry": 0.28, "isotope": "2H", "quadrupole_coupling_size_MHz": 0.117, "highest_NQR_line_MHz": 0.096}, "Se1": {"Vzz_1e21_V_per_m2": 10.7, "asymmetry": 0.07}, "Se2": {"Vzz_1e21_V_per_m2": 3.08, "asymmetry": 0.22}, "O1": {"Vzz_1e21_V_per_m2": 14.2, "asymmetry": 0.94, "Vzz_axis": "along a", "isotope": "17O", "quadrupole_coupling_size_MHz": 8.78, "highest_NQR_line_MHz": 2.34}, "O2": {"Vzz_1e21_V_per_m2": 17.8, "asymmetry": 0.06, "Vzz_axis": "towards a neighbouring Se", "isotope": "17O", "quadrupole_coupling_size_MHz": 11.0, "highest_NQR_line_MHz": 3.3}, "O3": {"Vzz_1e21_V_per_m2": 17.3, "asymmetry": 0.01, "Vzz_axis": "towards a neighbouring Se", "isotope": "17O", "quadrupole_coupling_size_MHz": 10.7, "highest_NQR_line_MHz": 3.22}, "O4": {"Vzz_1e21_V_per_m2": 16.2, "asymmetry": 0.23, "Vzz_axis": "towards a neighbouring Se", "isotope": "17O", "quadrupole_coupling_size_MHz": 10.0, "highest_NQR_line_MHz": 2.98}, "O5": {"Vzz_1e21_V_per_m2": 17.6, "asymmetry": 0.02, "Vzz_axis": "towards a neighbouring Se", "isotope": "17O", "quadrupole_coupling_size_MHz": 10.9, "highest_NQR_line_MHz": 3.26}, "O6": {"Vzz_1e21_V_per_m2": 17.0, "asymmetry": 0.05, "Vzz_axis": "towards a neighbouring Se", "isotope": "17O", "quadrupole_coupling_size_MHz": 10.5, "highest_NQR_line_MHz": 3.16}}}, "ground_state": {"method": "r²SCAN", "program": "dft", "energy_above_hull_meV_per_atom": 0, "magnetic_order": "none"}, "notes_on_the_results": {"notes": ["By Löwdin's projections, O2's p orbital along the axis of Vzz holds 1.34 electrons, and the two across it 1.78 each on average; O3's p orbital along the axis of Vzz holds 1.35 electrons, and the two across it 1.79 each on average; O5's p orbital along the axis of Vzz holds 1.35 electrons, and the two across it 1.78 each on average. These counts move charge from anions to cations, so they compare only between sites with like neighbours, and to about 0.03 electron. In our tests such counts followed large changes of a gradient, but not always those of about 10%.", "Where the asymmetry is near 1, Vzz's sign and axis say little."]}, "run_times": {"this_property": ["r²SCAN single point with electric field gradients (28 atoms, 72 k-points): 12 s on 16 vCPUs (AMD EPYC).", "r²SCAN single point (28 atoms, 72 k-points): 16 s on 16 vCPUs (AMD EPYC).", "Together these used 7.5 vCPU-minutes."]}}